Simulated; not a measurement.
{"material": "amorphous SiO₂/largely crystalline HfO₂ with an oxide layer of 75% Dy and 25% Sr", "family": "dipole layers between amorphous silica and largely crystalline hafnia", "design": {"dopant": "Dy", "codopant": "Sr", "share": 25}, "added_cations_1e14_per_cm2": {"Dy": 5.44, "Sr": 1.81}, "method": "Learned potentials made this structure. NEP89 quenched the two films, and PET-MAD relaxed them, and then, with every mass set to 25 u, melted the middle of the stack at 5000 K, held it at 3200 K for 4.5 ps, cooled it to 1400 K in 9 ps and then to 100 K, and relaxed it. r²SCAN in our DFT code at 500 eV (PAW, Γ point, dipole correction) then relaxed it for up to 12 steps, towards 0.12 eV/Å. Atoms tagged 0 stayed where the potentials put them, and those tagged 2 moved as one body. The undoped stacks' and crystalline oxides' values were calculated beforehand in our DFT code, with the same PAW files. A threshold shift is the vacuum step of a blank, which is the same stack with a layer of HfO₂, less this stack's. The learned potential is poor for open 4f shells, so it melted Y in place of Dy, and only the DFT relaxation tells the two apart. There Dy is trivalent, with its 4f electrons held in the core, so their levels are left out of the gap.", "check_against_measurements": "This method missed its check: for six elements, differences between mean shifts were 0.32 V off, where 0.25 was allowed and predicting no change gives 0.44. That supports a large change's direction, and not its size. The other quantities are unchecked. Measured with Dy alone, in other stacks: about −0.25 V from a 1 nm cap, of which an unknown share reached the interface (Van Elshocht et al., Journal of Vacuum Science and Technology B 27, 209, 2009). Measured with Sr alone, in other stacks: the most negative of five caps of unknown dose (Kirsch et al., Applied Physics Letters, 2008), whose shifts were 0.25 to 0.6 V in size (Sivasubramani et al., VLSI Symposium 2007).", "limits": "There is no silicon channel, gate metal or fixed charge, and the layer was put at the interface by hand. The potentials have no explicit long-range electrostatics. PET-MAD's energies favour large dipoles more than r²SCAN's do, so it probably exaggerates differences between layers. The slab's free faces can set its gap. The melt's height is fixed by an assumed volume for each oxide, which the added thickness mostly repeats.", "note": "This is one small glass. Its step scatters from glass to glass by 0.6 to 1.2 V, depending on the layer, so only the mean of many is a prediction. A state's shares are as our DFT code divides it among the atoms, and another division would give other shares.", "caution": "Some of these results are doubtful; see the notes after them.", "zero_of_the_shifts": "The blank only adds HfO₂ to HfO₂, which should shift nothing, yet its vacuum step lies 0.26 ± 0.05 V from that of the stack with no layer, for an unknown cause. So the zero of these shifts is unsure by about that much, and those from the blank were mostly more negative than the measured ones.", "threshold_shift_of_all_cells_V": {"mean": -0.654, "standard_error": 0.077, "cells": 128, "mean_from_the_stack_with_no_layer": -0.39}, "r2SCAN": {"vacuum_step_hafnia_less_silica_eV": -1.671, "slab_gap_eV": 3.52, "highest_filled_state_shares": {"O": 0.95, "Si": 0.03, "Hf": 0.0, "Dy": 0.01, "Sr": 0.02}, "lowest_empty_state_shares": {"O": 0.39, "Si": 0.0, "Hf": 0.61, "Dy": 0.0, "Sr": 0.0}, "threshold_shift_V": -0.332, "largest_force_left_eV_per_angstrom": 0.11, "dopants": {"Dy": {"effective_coordination_number": 4.97, "oxygen_bond_angstrom": 2.235, "share_of_its_oxygens_on_Si": 0.48, "share_of_its_oxygens_on_Hf": 0.52}, "Sr": {"effective_coordination_number": 5.11, "oxygen_bond_angstrom": 2.526, "share_of_its_oxygens_on_Si": 0.73, "share_of_its_oxygens_on_Hf": 0.36}}, "Si_O_Si_bridges": 42, "oxygens_on_one_Si": 12, "O_O_bonds": 0}, "structure_from_the_learned_potentials": {"cell_angstrom": [10.5, 10.5, 30.0], "elements": "O O Si O Si Si Si O O O O Si O O O O O O O Si O Si O Si O Si Si O O Si O Si O O O O O Si O O Si O Si Si O O Si O O O O Si Si O O O Si O Si O O O O O O O O Si O Si Si O Hf O O Hf O Hf O O Hf O Hf O O O O O Hf Hf O O Hf O O O O Hf O O Hf O O O O O O O Hf Hf O O O O Hf O Hf O Hf Hf O O Hf Hf Hf O O Hf O O Hf O Hf O O O O Hf O Hf O O O O O Dy O Dy O Dy Dy O O O O O Sr Dy O O Dy Sr O", "tags": "0111000110110110100101010110110110111100010001011111101100011000100111012211111112222121122112112121121111221221212222211222112122222111221121211111111111111111111", "positions_angstrom": [[1.367, 3.552, 9.321], [1.453, 4.895, 11.521], [6.804, 4.914, 9.899], [4.948, 4.0, 12.574], [2.68, 0.043, 7.526], [1.785, 3.06, 7.825], [7.221, 2.867, 6.21], [3.186, 0.456, 12.241], [9.35, 0.545, 10.579], [1.906, 1.447, 7.758], [8.754, 8.855, 11.225], [3.751, 9.461, 12.447], [5.672, 4.278, 8.913], [0.584, 9.632, 12.234], [3.509, 6.129, 12.458], [3.459, 10.0, 8.872], [5.085, 3.739, 15.242], [0.466, 3.497, 6.899], [2.461, 7.602, 8.851], [0.668, 4.66, 15.405], [6.526, 1.433, 5.808], [1.129, 8.597, 13.391], [8.234, 2.994, 7.562], [7.928, 10.229, 10.657], [9.153, 5.465, 6.832], [5.067, 5.612, 12.283], [8.515, 6.017, 16.215], [6.089, 9.77, 7.042], [6.845, 0.377, 11.616], [6.335, 0.318, 13.156], [8.081, 5.749, 9.15], [10.199, 9.682, 10.918], [9.862, 3.382, 10.917], [5.876, 3.805, 6.422], [0.107, 3.189, 15.147], [2.742, 8.794, 13.552], [5.856, 5.882, 10.867], [0.933, 3.517, 10.874], [10.291, 7.312, 8.145], [7.688, 7.738, 7.62], [4.943, 3.433, 7.733], [8.929, 6.536, 17.69], [8.811, 6.591, 7.953], [9.366, 3.856, 6.68], [3.839, 0.305, 6.378], [3.805, 8.624, 11.037], [5.399, 0.698, 6.775], [1.599, 2.324, 11.74], [8.796, 5.06, 12.68], [5.93, 6.36, 13.404], [3.198, 2.473, 13.932], [1.932, 5.8, 12.738], [8.619, 3.672, 11.942], [5.242, 8.067, 8.832], [7.38, 3.748, 10.84], [1.715, 5.174, 14.233], [3.756, 8.474, 9.404], [8.5, 3.417, 5.29], [6.584, 8.789, 8.21], [5.676, 1.698, 13.661], [0.983, 7.132, 12.679], [1.533, 9.385, 7.229], [3.312, 3.668, 7.523], [7.314, 9.8, 9.259], [7.475, 10.382, 14.22], [0.505, 9.265, 9.622], [5.182, 1.82, 7.965], [2.201, 1.519, 12.994], [8.486, 2.423, 12.981], [4.743, 3.014, 13.831], [1.046, 8.33, 8.408], [1.152, 0.974, 14.081], [8.522, 9.693, 23.176], [5.024, 0.628, 24.703], [7.702, 7.263, 15.53], [1.538, 0.05, 19.13], [2.952, 6.525, 19.727], [4.789, 5.439, 19.32], [8.526, 9.527, 21.113], [5.044, 9.568, 21.08], [10.381, 2.744, 20.497], [10.269, 5.56, 22.894], [1.518, 4.441, 23.18], [3.272, 0.305, 22.891], [3.27, 5.552, 22.885], [8.697, 9.788, 16.933], [10.272, 0.31, 22.883], [6.773, 4.522, 19.079], [1.5, 5.336, 18.706], [6.772, 7.028, 24.276], [1.52, 0.627, 24.704], [4.574, 6.099, 17.476], [5.053, 0.492, 18.883], [1.517, 3.069, 24.654], [1.463, 6.994, 17.51], [5.331, 0.726, 16.888], [5.017, 3.07, 24.658], [8.751, 5.458, 19.434], [3.27, 3.026, 22.698], [6.683, 9.642, 18.82], [6.808, 2.927, 20.504], [8.519, 5.88, 24.71], [3.599, 9.328, 18.965], [1.53, 4.101, 20.982], [0.112, 6.454, 19.88], [1.584, 9.149, 20.855], [10.27, 8.283, 22.697], [6.771, 8.282, 22.693], [6.805, 8.578, 20.542], [10.272, 7.03, 24.282], [5.021, 5.879, 24.699], [1.501, 4.484, 16.803], [10.272, 3.034, 22.696], [10.236, 4.12, 18.97], [3.272, 7.025, 24.273], [3.271, 8.278, 22.689], [10.272, 1.777, 24.278], [6.773, 0.309, 22.886], [6.772, 1.775, 24.281], [3.185, 2.762, 20.527], [8.534, 4.22, 21.067], [8.522, 0.627, 24.704], [1.521, 9.692, 23.175], [3.271, 1.775, 24.282], [10.084, 8.226, 20.602], [4.981, 4.215, 21.04], [8.52, 8.322, 24.649], [3.515, 8.186, 20.632], [5.02, 8.32, 24.647], [8.523, 3.069, 24.651], [5.02, 4.437, 23.179], [6.772, 5.556, 22.888], [8.521, 4.444, 23.181], [3.245, 4.08, 18.966], [5.049, 1.754, 20.527], [5.348, 7.134, 20.289], [1.523, 8.32, 24.648], [5.022, 9.691, 23.175], [1.514, 1.506, 20.746], [8.67, 0.741, 18.344], [1.523, 5.879, 24.705], [0.081, 1.446, 18.615], [6.766, 3.03, 22.7], [8.232, 7.133, 20.387], [7.451, 4.814, 16.241], [6.551, 2.822, 16.74], [5.223, 9.608, 13.123], [9.456, 1.463, 14.54], [1.681, 9.878, 17.19], [5.644, 6.097, 15.523], [3.295, 8.095, 17.164], [8.583, 1.765, 20.337], [8.408, 1.814, 16.624], [6.752, 1.837, 18.708], [3.138, 1.391, 18.78], [4.991, 8.19, 15.88], [2.123, 1.99, 16.322], [6.68, 9.482, 16.125], [10.212, 9.406, 19.017], [0.213, 8.67, 14.687], [10.415, 8.442, 16.856], [8.372, 7.185, 13.091], [9.947, 5.79, 15.465]]}, "structure_after_r2SCAN": {"cell_angstrom": [10.5, 10.5, 30.0], "elements": "O O Si O Si Si Si O O O O Si O O O O O O O Si O Si O Si O Si Si O O Si O Si O O O O O Si O O Si O Si Si O O Si O O O O Si Si O O O Si O Si O O O O O O O O Si O Si Si O Hf O O Hf O Hf O O Hf O Hf O O O O O Hf Hf O O Hf O O O O Hf O O Hf O O O O O O O Hf Hf O O O O Hf O Hf O Hf Hf O O Hf Hf Hf O O Hf O O Hf O Hf O O O O Hf O Hf O O O O O Dy O Dy O Dy Dy O O O O O Sr Dy O O Dy Sr O", "tags": "0111000110110110100101010110110110111100010001011111101100011000100111012211111112222121122112112121121111221221212222211222112122222111221121211111111111111111111", "positions_angstrom": [[1.367, 3.552, 9.321], [1.481, 4.98, 11.462], [6.83, 4.902, 9.877], [5.068, 4.136, 12.52], [2.68, 0.043, 7.526], [1.785, 3.06, 7.825], [7.221, 2.867, 6.21], [3.314, 0.575, 12.127], [9.398, 0.65, 10.436], [1.906, 1.447, 7.758], [8.796, 9.016, 11.236], [3.872, 9.58, 12.383], [5.672, 4.278, 8.913], [0.654, 9.821, 12.176], [3.598, 6.238, 12.219], [3.459, 10.0, 8.872], [5.261, 3.85, 15.175], [0.466, 3.497, 6.899], [2.461, 7.602, 8.851], [0.931, 4.75, 15.252], [6.526, 1.433, 5.808], [1.241, 8.733, 13.272], [8.234, 2.994, 7.562], [7.972, 10.347, 10.589], [9.153, 5.465, 6.832], [5.152, 5.739, 12.192], [8.772, 6.11, 16.056], [6.089, 9.77, 7.042], [6.918, 0.554, 11.535], [6.468, 0.444, 13.091], [8.081, 5.749, 9.15], [10.236, 9.811, 10.878], [9.881, 3.505, 10.922], [5.876, 3.805, 6.422], [0.386, 3.29, 14.91], [2.852, 8.928, 13.487], [5.957, 5.958, 10.791], [0.952, 3.587, 10.871], [10.291, 7.312, 8.145], [7.688, 7.738, 7.62], [4.943, 3.433, 7.733], [9.186, 6.669, 17.522], [8.811, 6.591, 7.953], [9.366, 3.856, 6.68], [3.839, 0.305, 6.378], [3.869, 8.686, 11.018], [5.399, 0.698, 6.775], [1.607, 2.403, 11.758], [8.693, 5.11, 12.691], [5.965, 6.546, 13.3], [3.352, 2.597, 13.834], [2.048, 5.947, 12.588], [8.624, 3.72, 11.94], [5.242, 8.067, 8.832], [7.393, 3.733, 10.821], [1.946, 5.367, 14.106], [3.756, 8.474, 9.404], [8.5, 3.417, 5.29], [6.584, 8.789, 8.21], [5.828, 1.824, 13.628], [1.118, 7.291, 12.503], [1.533, 9.385, 7.229], [3.312, 3.668, 7.523], [7.314, 9.8, 9.259], [7.631, 10.478, 14.111], [0.505, 9.265, 9.622], [5.182, 1.82, 7.965], [2.352, 1.611, 12.94], [8.59, 2.46, 12.963], [4.894, 3.142, 13.766], [1.046, 8.33, 8.408], [1.394, 0.999, 14.067], [8.904, 9.813, 22.979], [5.406, 0.748, 24.506], [7.947, 7.345, 15.373], [1.887, 0.155, 18.963], [3.3, 6.62, 19.599], [5.138, 5.566, 19.148], [8.891, 9.652, 20.918], [5.424, 9.698, 20.872], [10.74, 2.868, 20.306], [10.651, 5.68, 22.698], [1.899, 4.561, 22.983], [3.654, 0.425, 22.695], [3.652, 5.672, 22.688], [9.06, 9.941, 16.742], [10.654, 0.43, 22.687], [7.124, 4.658, 18.914], [1.863, 5.447, 18.522], [7.153, 7.148, 24.08], [1.901, 0.747, 24.508], [4.845, 6.252, 17.335], [5.406, 0.593, 18.738], [1.899, 3.189, 24.457], [1.814, 7.082, 17.328], [5.667, 0.813, 16.738], [5.398, 3.19, 24.461], [9.108, 5.581, 19.255], [3.651, 3.146, 22.501], [7.051, 9.742, 18.62], [7.165, 3.062, 20.308], [8.9, 6.0, 24.514], [3.951, 9.433, 18.772], [1.898, 4.222, 20.782], [0.462, 6.582, 19.666], [1.953, 9.27, 20.666], [10.652, 8.403, 22.5], [7.152, 8.402, 22.497], [7.181, 8.687, 20.352], [10.653, 7.15, 24.086], [5.402, 5.999, 24.502], [1.784, 4.547, 16.631], [10.654, 3.154, 22.5], [10.59, 4.245, 18.784], [3.653, 7.145, 24.076], [3.652, 8.398, 22.492], [10.654, 1.897, 24.081], [7.154, 0.429, 22.69], [7.153, 1.895, 24.085], [3.546, 2.876, 20.338], [8.909, 4.333, 20.877], [8.904, 0.747, 24.507], [1.902, 9.812, 22.979], [3.653, 1.895, 24.085], [10.447, 8.343, 20.419], [5.34, 4.337, 20.854], [8.902, 8.442, 24.453], [3.888, 8.296, 20.437], [5.402, 8.44, 24.45], [8.904, 3.189, 24.455], [5.402, 4.557, 22.982], [7.153, 5.676, 22.691], [8.903, 4.564, 22.985], [3.615, 4.179, 18.771], [5.412, 1.882, 20.353], [5.714, 7.261, 20.094], [1.905, 8.44, 24.452], [5.404, 9.811, 22.979], [1.866, 1.623, 20.566], [9.03, 0.869, 18.163], [1.905, 5.999, 24.509], [0.448, 1.572, 18.416], [7.148, 3.15, 22.504], [8.606, 7.248, 20.228], [7.71, 4.903, 16.108], [6.844, 2.877, 16.537], [5.343, 9.744, 13.042], [9.708, 1.512, 14.446], [1.991, 9.965, 17.028], [5.906, 6.18, 15.41], [3.596, 8.254, 16.952], [8.944, 1.891, 20.145], [8.749, 1.958, 16.463], [7.097, 1.956, 18.528], [3.497, 1.49, 18.617], [5.31, 8.288, 15.713], [2.38, 2.098, 16.217], [6.99, 9.564, 16.036], [10.551, 9.537, 18.849], [0.344, 8.752, 14.573], [10.712, 8.516, 16.728], [8.389, 7.284, 12.936], [10.209, 5.861, 15.345]]}, "notes_on_the_results": {"known_limit": "Where our DFT code holds a lanthanide's 4f shell in the core, it uses pslibrary's PAW files with an added f projector. That projector was set by agreement with VASP, so a repeat in VASP isn't wholly independent. "}, "run_times": ["melt and quench of 2 cells with the learned potential PET-MAD, 64 runs (163 atoms): 3,008 to 5,317 s each on 4 vCPUs (AMD EPYC, Intel Xeon).", "r²SCAN relaxation in our DFT code, 128 runs (163 atoms): 132 to 800 s each on 16 vCPUs (AMD EPYC, Intel Xeon).", "HSE06 single point in our DFT code, 4 runs (163 atoms): 485 to 1,202 s each on 16 vCPUs (AMD EPYC, Intel Xeon)."]}